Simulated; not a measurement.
{"defect": "a vacancy of Ge", "place": "4.7 Å into the Si₀.₂₅Ge₀.₇₅ from interface 2, relaxed Si₀.₂₅Ge₀.₇₅(001) under SiO₂", "stack": "SiO₂ on relaxed Si₀.₂₅Ge₀.₇₅(001)", "series": ["the Ge vacancy in a stack of SiO₂ on relaxed Si₀.₂₅Ge₀.₇₅(001), by its depth at interface 2, relaxed Si₀.₂₅Ge₀.₇₅(001) under SiO₂"], "model": "The clean cell has 212 atoms and is 11.2 × 11.2 Å in the plane. It repeats 18 Å of Si₀.₂₅Ge₀.₇₅ and 12 Å of amorphous SiO₂, with no vacuum. In the plane the Si₀.₂₅Ge₀.₇₅ has r²SCAN's lattice constant (a = 5.611 Å). The alloy is ordered, but its atoms that bond to the film's anions are all Si, and those that bear H are Ge. Its band edges are those of a 16-atom cell of another order, which in r²SCAN lay within 0.06 eV (about 10% of the gap) of the mean of six random 64-atom ones. The film is one small, fully bonded network of about 2.2 g/cm³, which stands in for the glass. The channel's atoms with one, two and three bonds to O number 5, 2 and 1 at interface 1, and 4, 3 and 2 at interface 2. The cell has the bonds of a model of SiO₂ on relaxed Si₀.₅Ge₀.₅(001). That is one of 48 networks that were annealed by switching bonds under a model of springs, with four H atoms on chosen sorts of site. The learned potential PET-MAD relaxed the lowest, and r²SCAN chose among eight for a low energy, a clean gap, a small field in the channel and a usual density. The cell was aged until 47 anneals and pushes with PET-MAD proposed nothing that r²SCAN put 0.01 eV lower. r²SCAN then relaxed its atoms and its period. A real interface has many local structures, and this is only one. The alloy's order has two planes of pure Ge and two of half Ge in turn, which a trend with depth will follow.", "method": "Plane-wave PAW DFT in our DFT code, with waves that fade out about a cutoff of 510 eV and end at 561, the one k-point (¼, ¼, ¼) and 0.01 eV of Gaussian smearing. The meta-GGA r²SCAN and the screened hybrid HSE06 each relaxed all the atoms, at a fixed lattice. The learned potential PET-MAD, which knows no charge, relaxed 64 starts near this site and proposed 19 forms. Rough neutral single points, and then the relaxed states' orbitals, suggested which charges could be stable with the Fermi level between about -0.2 and 1.1 eV on HSE06's scale below. No charge past ±4 was tried, nor past ±2 in a cell that differs from the clean one only by an O atom or an added H. r²SCAN relaxed the likeliest forms, and some that were built by rule, with the charge +4, +3, +2, +1, 0, −1, −2, −3 or −4. In each charge that it held, it also relaxed any new form among the lowest two that another learned potential found from those forms and 32 or more distortions. That search had two rounds, whose starts and forms are counted together, repeats included. The second had more and other distortions, and handed up to twice as many forms to r²SCAN. Forms in which two of the alloy's own unlike atoms had changed places were dropped, and the lowest were relaxed again with those changed back. HSE06 relaxed the lowest of them and further starts, with the charge +2, +1, 0, −1, −2, −3 or −4. Each charge's lowest state was then solved again, in every functional, with a free spin and a search for lower electronic states. A charge counts only if it stays at the defect. Its periodic images are removed by this study's own solution of Komsa and Pasquarello's model, with a Gaussian charge and a fitted dipole between layers of calculated permittivity, lined up at the far atoms. As a check, HSE06 relaxed each state again in a cell of twice the area, without that search. A layer's band edges are calculated apart, in the same functional on a k-mesh, and lined up by the potential at its inner atoms. They are the bulk material's, and lack a thin layer's confinement, though a monolayer's are those of the lone sheet. A crystal's have r²SCAN's shift from spin–orbit coupling, which nothing else has, and a glass's lie in the tails of its bands. No energy has vibrations or temperature.", "known_errors": "Against 10 measured levels of dangling bonds at Si and SiC under SiO₂, HSE06 was 0.58 eV off on average (28% of the gap). That failed our check, as it did no better between like cases than predicting no change. On Si its +1/0 levels were on average 0.31 eV too low (28%), and its 0/−1 levels 0.13 eV too high (12%). On SiC those of a C adatom over a second-layer C, which may not be the measured centre, were 2.01 eV too high (62%). Against 46 measured levels of main-group defects in bulk crystals, placed in the middle of such stacks' channels, HSE06 gave a value for 43, and was 0.13 eV off on average (7% of the gap). That missed our marks, but beat predicting no change between like cases. Against 24 measured levels of transition metals placed likewise, HSE06 was 0.18 eV off on average (13% of the gap). That passed our check. Against 9 measured levels in insulators, which are less surely assigned, HSE06 gave a value for 7, and was 0.54 eV off on average (8% of the insulator's calculated gap), mostly too low. That missed our marks, but beat predicting no change between like cases. Against 36 measured valence offsets at insulators, HSE06 was 0.73 eV off on average (36% of their size), mostly too low. That missed our marks, but beat predicting no change between like cases. HSE06's isotropic hyperfine couplings were a median of 22% from 9 measured ones. That missed our marks, but beat predicting no change between like cases. This stack's HSE06 barrier for electrons from Si₀.₂₅Ge₀.₇₅ into amorphous SiO₂, as a mean over its interfaces, is 0.81 eV (26%) under one laboratory's measurement. A 4×4 k-mesh moved r²SCAN's formation energies of seven defects by up to 0.03 eV (about 1%) in a stack on Si that is 12 Å wide, and a Si vacancy's by 0.18 eV (about 5%) in one of 11 Å. The search for forms had one round unless the method says two, and it can miss a lower one, above all in a glass. After one round, a harder search put some charge over 0.1 eV lower in r²SCAN in 18 of 70 random defects, by 0.55 eV on average (19% of those formation energies) and up to 1.3. After two, a third round did so in 8 of 50 others, by 0.47 eV on average (23% of those formation energies) and up to 1.0. A state with fewer than two unpaired electrons had our DFT code's light search for lower electronic states, and its standard one lowered none of 180 such states. In 139 defects, VASP's r²SCAN levels on the same structures differed by 0.02 eV on average (0.8% of the first layer's HSE06 gap).", "notes": ["In r²SCAN charge +1 lies 0.26 eV lower, by its relaxation alone, once the defect has moved to a site nearby, which isn't counted here.", "A cell of twice the area moves HSE06's energy of charge −2 by +0.18 eV, −3 by +0.15 eV and −4 by +0.17 eV, so the values aren't converged to better than that.", "At a level outside the gap of Si₀.₂₅Ge₀.₇₅, one of the two charges would in time give its carrier to those bands. It stays at the defect here, since this thin cell's gap is wider or its own atoms hold it."], "conventions": "Edges, levels and orbitals count from each functional's own valence edge of Si₀.₂₅Ge₀.₇₅, where that layer comes nearest to the defect. A formation energy has the Fermi level there, and exchanges atoms with Ge. A solid element has its r²SCAN structure, a dense k-mesh, and no spin unless it's Cr, Mn, Fe, Co or Ni. Atoms keep their numbers in the clean stack. The near atoms' places count from the defect's centre, with z across the layers. Each is at its periodic image nearest that, so a bond may cross the cell's edge. An IAO charge is an atom's charge in our DFT code's intrinsic atomic orbitals. A distortion includes any shift of whole layers against each other, which so small a cell can exaggerate.", "the_site_in_the_clean_stack_in_HSE06": {"atoms": [{"atom": "Ge25", "bonds_angstrom": ["Si 2.427", "Ge 2.452", "Ge 2.457", "Ge 2.489"], "bond_angles_degrees": [105.5, 106.7, 106.8, 109.5, 113.1, 114.9], "iao_charge": -0.02}], "distances_between_its_neighbours_angstrom": [3.89, 3.94, 3.97, 3.98, 4.1, 4.17]}, "band_edges_eV": {"HSE06": {"Si₀.₂₅Ge₀.₇₅": {"valence": 0.0, "conduction": 0.83}, "amorphous SiO₂": {"valence": -4.37, "conduction": 3.1}}, "HISS": {"Si₀.₂₅Ge₀.₇₅": {"valence": 0.0, "conduction": 1.11}, "amorphous SiO₂": {"valence": -4.92, "conduction": 3.63}}, "TASK": {"Si₀.₂₅Ge₀.₇₅": {"valence": 0.0, "conduction": 0.82}, "amorphous SiO₂": {"valence": -4.13, "conduction": 4.37}}, "r²SCAN": {"Si₀.₂₅Ge₀.₇₅": {"valence": 0.0, "conduction": 0.48}, "amorphous SiO₂": {"valence": -3.73, "conduction": 2.63}}, "G₀W₀ from HSE06, in the bulk crystal, on HSE06's scale, with no like correction to the defect's levels": {"known_error": "G₀W₀'s edges aren't shown to be better than the hybrids'. It has no vertex terms or vibrations, its gap of Si is 1.41 eV, or 26% over the 1.12 measured at room temperature, and a start from r²SCAN made seven crystals' gaps 6 to 15% narrower.", "Si₀.₂₅Ge₀.₇₅": {"valence": -0.53, "conduction": 0.48}}}, "lowest held charges as the Fermi level rises through the gap of Si₀.₂₅Ge₀.₇₅": {"HSE06": ["0", "−1", "−2"], "HISS": ["0", "−1", "−2"], "TASK": ["0", "−1", "−2"], "r²SCAN": ["−1", "−2"]}, "charge_transition_levels": [{"charges": "+1/0", "eV": {"HSE06": -0.38, "HISS": -0.15, "TASK": -0.52, "r²SCAN": -0.46}, "against Si₀.₂₅Ge₀.₇₅": {"under the valence edge": ["HSE06", "HISS", "TASK", "r²SCAN"]}, "in_HSE06": {"both_charges_can_be_the_lowest": true, "mass_weighted_distortion_angstrom_root_u": 8.3, "from the edges of Si₀.₂₅Ge₀.₇₅, eV": {"over_valence": -0.38, "under_conduction": 1.21}, "from the edges of amorphous SiO₂, eV": {"over_valence": 3.99, "under_conduction": 3.48}, "at the fixed atoms of charge +1": {"vertical_level_eV": -0.12, "relaxation_energy_eV": 0.26}, "eV in a cell of twice the area": -0.41}}, {"charges": "0/−1", "eV": {"HSE06": 0.19, "HISS": 0.34, "TASK": 0.04, "r²SCAN": -0.01}, "against Si₀.₂₅Ge₀.₇₅": {"in the gap": ["HSE06", "HISS", "TASK"], "under the valence edge": ["r²SCAN"]}, "in_HSE06": {"both_charges_can_be_the_lowest": true, "from the edges of Si₀.₂₅Ge₀.₇₅, eV": {"over_valence": 0.19, "under_conduction": 0.64}, "from the edges of amorphous SiO₂, eV": {"over_valence": 4.57, "under_conduction": 2.9}, "at the fixed atoms of charge 0": {"vertical_level_eV": 0.4, "relaxation_energy_eV": 0.2}, "at the fixed atoms of charge −1": {"vertical_level_eV": 0.01, "relaxation_energy_eV": 0.18}, "eV in a cell of twice the area": 0.29}}, {"charges": "−1/−2", "eV": {"HSE06": 0.6, "HISS": 0.9, "TASK": 0.55, "r²SCAN": 0.4}, "against Si₀.₂₅Ge₀.₇₅": {"in the gap": ["HSE06", "HISS", "TASK", "r²SCAN"]}, "in_HSE06": {"both_charges_can_be_the_lowest": true, "mass_weighted_distortion_angstrom_root_u": 3.1, "from the edges of Si₀.₂₅Ge₀.₇₅, eV": {"over_valence": 0.6, "under_conduction": 0.23}, "from the edges of amorphous SiO₂, eV": {"over_valence": 4.97, "under_conduction": 2.5}, "at the fixed atoms of charge −1": {"vertical_level_eV": 0.85, "relaxation_energy_eV": 0.25}, "at the fixed atoms of charge −2": {"vertical_level_eV": 0.41, "relaxation_energy_eV": 0.19}, "eV in a cell of twice the area": 0.64}}, {"charges": "−2/−3", "eV": {"HSE06": 0.97, "HISS": 1.22, "TASK": 1.0, "r²SCAN": 0.7}, "against Si₀.₂₅Ge₀.₇₅": {"over the conduction edge": ["HSE06", "HISS", "TASK", "r²SCAN"]}, "in_HSE06": {"both_charges_can_be_the_lowest": true, "from the edges of Si₀.₂₅Ge₀.₇₅, eV": {"over_valence": 0.97}, "from the edges of amorphous SiO₂, eV": {"over_valence": 5.34, "under_conduction": 2.13}, "at the fixed atoms of charge −2": {"vertical_level_eV": 1.15, "relaxation_energy_eV": 0.18}, "at the fixed atoms of charge −3": {"vertical_level_eV": 0.81, "relaxation_energy_eV": 0.16}, "eV in a cell of twice the area": 0.94}}, {"charges": "−3/−4", "eV": {"HSE06": 1.18, "HISS": 1.54, "TASK": 1.29, "r²SCAN": 0.91}, "against Si₀.₂₅Ge₀.₇₅": {"over the conduction edge": ["HSE06", "HISS", "TASK", "r²SCAN"]}, "in_HSE06": {"both_charges_can_be_the_lowest": true, "from the edges of Si₀.₂₅Ge₀.₇₅, eV": {"over_valence": 1.18, "under_conduction": -0.35}, "from the edges of amorphous SiO₂, eV": {"over_valence": 5.56, "under_conduction": 1.91}, "at the fixed atoms of charge −4": {"vertical_level_eV": 1.05, "relaxation_energy_eV": 0.13}, "eV in a cell of twice the area": 1.2}}], "U = E(q+1) + E(q−1) − 2E(q), in eV, by q": {"+1": {"r²SCAN": 0.12}, "0": {"HSE06": 0.57, "HISS": 0.49, "TASK": 0.56, "r²SCAN": 0.45}, "−1": {"HSE06": 0.4, "HISS": 0.56, "TASK": 0.51, "r²SCAN": 0.42}, "−2": {"HSE06": 0.37, "HISS": 0.32, "TASK": 0.46, "r²SCAN": 0.29}, "−3": {"HSE06": 0.22, "HISS": 0.33, "TASK": 0.28, "r²SCAN": 0.21}}, "charge_states": [{"charge": "+1", "formation_energy_eV": {"HSE06": 3.71, "HISS": 4.08, "r²SCAN": 3.67}, "in_HSE06": {"net_spin_moment_mu_B": 1, "atoms": [{"atom": "Si40", "bonds_angstrom": {"Si32": 2.36, "Ge46": 2.408, "Ge43": 2.517}, "bond_angles_degrees": [100.8, 101.5, 108.8], "iao_charge": 0.03, "iao_charge_in_the_clean_stack": 0.06}, {"atom": "Ge33", "bonds_angstrom": {"Si26": 2.405, "Ge41": 2.468, "Ge42": 2.469}, "bond_angles_degrees": [105.8, 108.1, 108.4], "iao_charge": -0.07, "iao_charge_in_the_clean_stack": -0.02}, {"atom": "Ge22", "bonds_angstrom": {"Si30": 2.396, "Ge14": 2.5, "Ge9": 2.535}, "bond_angles_degrees": [96.4, 98.2, 110.1], "iao_charge": -0.04, "iao_charge_in_the_clean_stack": -0.03}, {"atom": "Ge19", "bonds_angstrom": {"Si28": 2.368, "Ge11": 2.406, "Si10": 2.479}, "bond_angles_degrees": [114.5, 114.7, 127.0], "iao_charge": 0.07, "iao_charge_in_the_clean_stack": -0.1}], "distances_across_the_defect_angstrom": {"Si40–Ge22": 3.0, "Ge33–Ge22": 3.58, "Si40–Ge33": 3.8, "Ge33–Ge19": 4.23, "Ge22–Ge19": 4.38, "Si40–Ge19": 4.42}, "largest_move_of_a_host_atom_angstrom": {"within 5 Å": 0.51, "beyond": 0.29}, "hirshfeld_spins": {"Ge33": 0.35, "Si40": 0.09}, "hyperfine_couplings_MHz": [{"atom": "Ge33", "isotope": "Ge-73", "isotropic": -111.9, "principal_values": [-146.9, -94.7, -94.0]}, {"atom": "Si40", "isotope": "Si-29", "isotropic": -124.7, "principal_values": [-144.0, -116.0, -113.9]}, {"atom": "Si34", "isotope": "Si-29", "isotropic": -32.4, "principal_values": [-41.5, -28.5, -27.1]}, {"atom": "Si26", "isotope": "Si-29", "isotropic": -15.9, "principal_values": [-24.6, -12.6, -10.6]}], "localised_orbitals": [{"eV": -0.12, "spin": "down", "filling": 0.0, "share_on_the_near_atoms": 0.6, "largest_shares": {"Ge19": 0.17, "Ge33": 0.13, "Si40": 0.08, "Si26": 0.03}}, {"eV": 0.08, "spin": "up", "filling": 0.0, "share_on_the_near_atoms": 0.65, "largest_shares": {"Ge19": 0.33, "Ge33": 0.05}}, {"eV": 0.26, "spin": "down", "filling": 0.0, "share_on_the_near_atoms": 0.63, "largest_shares": {"Ge19": 0.22, "Ge33": 0.18, "Ge41": 0.04}}], "included_correction_for_periodic_images_eV": 0.02, "near_atoms_angstrom": {"Ge22": [-1.49, 1.14, -0.85], "Si40": [-1.47, -1.07, 1.17], "Ge33": [1.38, 1.43, 1.28], "Ge19": [1.87, -1.55, -1.68], "Ge9": [-0.26, 2.72, -2.41], "Ge43": [-0.05, -2.54, 2.64], "Ge11": [0.06, -2.72, -2.75], "Si32": [-2.79, -2.68, 0.07], "Ge14": [-2.85, 0.02, -2.62], "Ge42": [2.78, 0.05, 2.76], "Ge41": [0.0, 2.83, 2.77], "Si30": [-2.82, 2.78, 0.3], "Ge46": [-2.83, 0.06, 2.81], "Si28": [2.93, -2.75, 0.06], "Si26": [2.82, 2.89, 0.01], "Si10": [2.84, 0.3, -3.02], "Si8": [-1.15, -0.99, -3.9]}}, "change of HSE06's formation energy in a cell of twice the area, eV": 0.07}, {"charge": "0", "formation_energy_eV": {"HSE06": 3.33, "HISS": 3.93, "r²SCAN": 3.21}, "in_HSE06": {"net_spin_moment_mu_B": 0, "atoms": [{"atom": "Si40", "bonds_angstrom": {"Si32": 2.353, "Ge46": 2.403, "Ge43": 2.546}, "bond_angles_degrees": [99.2, 100.2, 108.1], "iao_charge": 0.01, "iao_charge_in_the_clean_stack": 0.06}, {"atom": "Ge33", "bonds_angstrom": {"Si26": 2.417, "Ge42": 2.482, "Ge41": 2.603}, "bond_angles_degrees": [98.3, 99.4, 107.5], "iao_charge": -0.06, "iao_charge_in_the_clean_stack": -0.02}, {"atom": "Ge22", "bonds_angstrom": {"Si30": 2.378, "Ge14": 2.481, "Ge9": 2.555}, "bond_angles_degrees": [96.7, 97.3, 111.7], "iao_charge": -0.01, "iao_charge_in_the_clean_stack": -0.03}, {"atom": "Ge19", "bonds_angstrom": {"Si28": 2.409, "Si10": 2.477, "Ge11": 2.517}, "bond_angles_degrees": [102.1, 104.2, 121.1], "iao_charge": -0.07, "iao_charge_in_the_clean_stack": -0.1}], "distances_across_the_defect_angstrom": {"Si40–Ge22": 2.93, "Ge33–Ge19": 3.19, "Ge33–Ge22": 3.56, "Si40–Ge33": 3.7, "Ge22–Ge19": 3.96, "Si40–Ge19": 3.97}, "largest_move_of_a_host_atom_angstrom": {"within 5 Å": 0.52, "beyond": 0.29}, "localised_orbitals": [{"eV": 0.39, "spin": "both", "filling": 0.0, "share_on_the_near_atoms": 0.64, "largest_shares": {"Ge19": 0.2, "Ge33": 0.15, "Ge41": 0.07, "Si10": 0.05}}, {"eV": 0.6, "spin": "both", "filling": 0.0, "share_on_the_near_atoms": 0.6, "largest_shares": {"Ge22": 0.17, "Si40": 0.16, "Ge43": 0.06, "Ge9": 0.05}}], "included_correction_for_periodic_images_eV": 0.0, "near_atoms_angstrom": {"Ge22": [-1.58, 1.12, -0.86], "Ge33": [1.45, 1.17, 1.01], "Si40": [-1.51, -1.05, 1.12], "Ge19": [1.68, -1.08, -1.24], "Ge9": [-0.28, 2.7, -2.38], "Ge11": [0.11, -2.54, -2.57], "Ge43": [-0.06, -2.54, 2.59], "Ge41": [0.04, 2.66, 2.6], "Si32": [-2.82, -2.7, 0.08], "Ge42": [2.82, 0.01, 2.72], "Ge14": [-2.91, 0.02, -2.64], "Si30": [-2.85, 2.77, 0.29], "Si28": [2.92, -2.71, 0.03], "Ge46": [-2.86, 0.02, 2.8], "Si26": [2.84, 2.87, 0.0], "Si10": [2.79, 0.33, -2.95], "Si8": [-1.15, -0.95, -3.85]}}, "change of HSE06's formation energy in a cell of twice the area, eV": 0.04, "higher_forms_without_the_electronic_search": {"r²SCAN": [{"eV_higher": 0.59, "net_spin_moment_mu_B": 0, "new_bonds_angstrom": {"Ge3–Ge19": 2.59}, "broken_bonds_angstrom": {"Ge3–Ge11": 4.01}}]}}, {"charge": "−1", "formation_energy_eV": {"HSE06": 3.53, "HISS": 4.27, "r²SCAN": 3.2}, "in_HSE06": {"net_spin_moment_mu_B": 1, "atoms": [{"atom": "Si40", "bonds_angstrom": {"Si32": 2.358, "Ge46": 2.411, "Ge43": 2.536}, "bond_angles_degrees": [99.6, 100.3, 108.4], "iao_charge": 0.02, "iao_charge_in_the_clean_stack": 0.06}, {"atom": "Ge33", "bonds_angstrom": {"Si26": 2.43, "Ge42": 2.515, "Ge41": 2.525}, "bond_angles_degrees": [97.6, 99.5, 100.0], "iao_charge": -0.19, "iao_charge_in_the_clean_stack": -0.02}, {"atom": "Ge22", "bonds_angstrom": {"Si30": 2.395, "Ge14": 2.52, "Ge9": 2.56}, "bond_angles_degrees": [94.6, 96.7, 109.1], "iao_charge": 0.01, "iao_charge_in_the_clean_stack": -0.03}, {"atom": "Ge19", "bonds_angstrom": {"Si28": 2.393, "Si10": 2.429, "Ge11": 2.455}, "bond_angles_degrees": [106.5, 109.0, 121.6], "iao_charge": -0.15, "iao_charge_in_the_clean_stack": -0.1}], "distances_across_the_defect_angstrom": {"Si40–Ge22": 2.86, "Ge33–Ge22": 3.26, "Si40–Ge33": 3.57, "Ge33–Ge19": 3.58, "Ge22–Ge19": 4.0, "Si40–Ge19": 4.1}, "largest_move_of_a_host_atom_angstrom": {"within 5 Å": 0.59, "beyond": 0.31}, "hirshfeld_spins": {"Ge19": 0.41, "Si10": 0.08, "Ge33": 0.07}, "hyperfine_couplings_MHz": [{"atom": "Ge19", "isotope": "Ge-73", "isotropic": -115.5, "principal_values": [-158.0, -94.8, -93.7]}, {"atom": "Ge33", "isotope": "Ge-73", "isotropic": -106.6, "principal_values": [-111.4, -105.4, -102.9]}, {"atom": "Si10", "isotope": "Si-29", "isotropic": -67.8, "principal_values": [-76.5, -64.8, -62.0]}, {"atom": "Ge41", "isotope": "Ge-73", "isotropic": -24.4, "principal_values": [-29.2, -22.1, -21.8]}], "localised_orbitals": [{"eV": -0.14, "spin": "down", "filling": 1.0, "share_on_the_near_atoms": 0.47, "largest_shares": {"Ge33": 0.13, "Si40": 0.07, "Si26": 0.04, "Ge42": 0.04}}, {"eV": 0.04, "spin": "up", "filling": 1.0, "share_on_the_near_atoms": 0.6, "largest_shares": {"Ge19": 0.17, "Ge33": 0.16, "Ge41": 0.06, "Ge3": 0.03}}, {"eV": 0.83, "spin": "down", "filling": 0.0, "share_on_the_near_atoms": 0.62, "largest_shares": {"Ge19": 0.16, "Si40": 0.08, "Ge33": 0.07, "Ge22": 0.06}}, {"eV": 0.89, "spin": "up", "filling": 0.0, "share_on_the_near_atoms": 0.58, "largest_shares": {"Ge22": 0.16, "Si40": 0.15, "Ge43": 0.06, "Ge9": 0.05}}, {"eV": 0.95, "spin": "down", "filling": 0.0, "share_on_the_near_atoms": 0.63, "largest_shares": {"Ge19": 0.17, "Ge22": 0.11, "Si40": 0.08, "Ge43": 0.04}}], "included_correction_for_periodic_images_eV": 0.03, "near_atoms_angstrom": {"Ge22": [-1.47, 1.09, -0.78], "Ge33": [1.22, 1.27, 1.04], "Si40": [-1.5, -1.04, 1.11], "Ge19": [1.69, -1.26, -1.45], "Ge9": [-0.25, 2.68, -2.37], "Ge43": [-0.05, -2.52, 2.58], "Ge11": [0.12, -2.67, -2.7], "Ge42": [2.74, 0.11, 2.67], "Ge14": [-2.85, 0.01, -2.6], "Ge41": [0.06, 2.79, 2.69], "Si32": [-2.82, -2.7, 0.07], "Si30": [-2.8, 2.76, 0.32], "Si26": [2.78, 2.85, 0.06], "Ge46": [-2.85, 0.05, 2.79], "Si28": [2.93, -2.72, -0.01], "Si10": [2.81, 0.25, -2.99], "Si8": [-1.14, -1.0, -3.87]}}, "change of HSE06's formation energy in a cell of twice the area, eV": 0.13, "higher_forms_without_the_electronic_search": {"r²SCAN": [{"eV_higher": 0.62, "net_spin_moment_mu_B": 1, "new_bonds_angstrom": {"Ge3–Ge19": 2.6}, "broken_bonds_angstrom": {"Ge3–Ge11": 4.04}}]}}, {"charge": "−2", "formation_energy_eV": {"HSE06": 4.13, "HISS": 5.16, "r²SCAN": 3.6}, "in_HSE06": {"net_spin_moment_mu_B": 0, "atoms": [{"atom": "Si40", "bonds_angstrom": {"Si32": 2.372, "Ge46": 2.414, "Ge43": 2.537}, "bond_angles_degrees": [98.8, 100.4, 108.0], "iao_charge": 0.03, "iao_charge_in_the_clean_stack": 0.06}, {"atom": "Ge33", "bonds_angstrom": {"Si26": 2.451, "Ge41": 2.511, "Ge42": 2.524}, "bond_angles_degrees": [97.3, 98.0, 98.5], "iao_charge": -0.18, "iao_charge_in_the_clean_stack": -0.02}, {"atom": "Ge22", "bonds_angstrom": {"Si30": 2.397, "Ge14": 2.527, "Ge9": 2.561}, "bond_angles_degrees": [94.4, 97.2, 109.5], "iao_charge": 0.04, "iao_charge_in_the_clean_stack": -0.03}, {"atom": "Ge19", "bonds_angstrom": {"Si10": 2.412, "Si28": 2.418, "Ge11": 2.479}, "bond_angles_degrees": [99.9, 103.0, 114.0], "iao_charge": -0.31, "iao_charge_in_the_clean_stack": -0.1}], "distances_across_the_defect_angstrom": {"Si40–Ge22": 2.82, "Ge33–Ge22": 3.18, "Ge33–Ge19": 3.4, "Si40–Ge33": 3.48, "Ge22–Ge19": 3.77, "Si40–Ge19": 3.91}, "largest_move_of_a_host_atom_angstrom": {"within 5 Å": 0.61, "beyond": 0.32}, "localised_orbitals": [{"eV": 0.44, "spin": "both", "filling": 1.0, "share_on_the_near_atoms": 0.64, "largest_shares": {"Ge19": 0.21, "Ge33": 0.12, "Ge41": 0.06, "Si10": 0.06}}, {"eV": 1.16, "spin": "both", "filling": 0.0, "share_on_the_near_atoms": 0.55, "largest_shares": {"Ge22": 0.15, "Si40": 0.13, "Ge43": 0.06, "Ge9": 0.04}}], "included_correction_for_periodic_images_eV": 0.12, "near_atoms_angstrom": {"Ge22": [-1.46, 1.09, -0.77], "Ge33": [1.13, 1.27, 1.07], "Si40": [-1.49, -1.01, 1.1], "Ge19": [1.56, -1.09, -1.33], "Ge9": [-0.23, 2.66, -2.38], "Ge43": [-0.05, -2.5, 2.56], "Ge11": [0.2, -2.66, -2.69], "Ge42": [2.72, 0.12, 2.65], "Ge14": [-2.83, -0.01, -2.59], "Si32": [-2.81, -2.69, 0.06], "Si30": [-2.79, 2.75, 0.33], "Si26": [2.75, 2.82, 0.07], "Ge41": [0.08, 2.85, 2.72], "Si28": [2.9, -2.68, -0.09], "Ge46": [-2.84, 0.06, 2.79], "Si10": [2.8, 0.13, -3.0], "Si8": [-1.11, -1.03, -3.87]}}, "change of HSE06's formation energy in a cell of twice the area, eV": 0.18, "higher_forms_without_the_electronic_search": {"HSE06": [{"eV_higher": 0.09, "net_spin_moment_mu_B": 0}, {"eV_higher": 0.1, "net_spin_moment_mu_B": 2}], "r²SCAN": [{"eV_higher": 0.04, "net_spin_moment_mu_B": 0}, {"eV_higher": 0.06, "net_spin_moment_mu_B": 2}, {"eV_higher": 0.58, "net_spin_moment_mu_B": 0, "new_bonds_angstrom": {"Ge3–Ge19": 2.6}, "broken_bonds_angstrom": {"Ge3–Ge11": 4.07}}]}}, {"charge": "−3", "formation_energy_eV": {"HSE06": 5.1, "HISS": 6.38, "r²SCAN": 4.3}, "in_HSE06": {"net_spin_moment_mu_B": 1, "atoms": [{"atom": "Si40", "bonds_angstrom": {"Si32": 2.383, "Ge46": 2.421, "Ge43": 2.481}, "bond_angles_degrees": [98.3, 100.3, 101.9], "iao_charge": -0.07, "iao_charge_in_the_clean_stack": 0.06}, {"atom": "Ge33", "bonds_angstrom": {"Si26": 2.496, "Ge42": 2.54, "Ge41": 2.54}, "bond_angles_degrees": [95.2, 95.6, 96.4], "iao_charge": -0.14, "iao_charge_in_the_clean_stack": -0.02}, {"atom": "Ge22", "bonds_angstrom": {"Si30": 2.386, "Ge9": 2.496, "Ge14": 2.499}, "bond_angles_degrees": [97.6, 100.5, 108.5], "iao_charge": -0.06, "iao_charge_in_the_clean_stack": -0.03}, {"atom": "Ge19", "bonds_angstrom": {"Si10": 2.42, "Si28": 2.422, "Ge11": 2.481}, "bond_angles_degrees": [100.4, 102.1, 114.0], "iao_charge": -0.28, "iao_charge_in_the_clean_stack": -0.1}], "distances_across_the_defect_angstrom": {"Si40–Ge22": 3.1, "Ge33–Ge22": 3.19, "Si40–Ge33": 3.25, "Ge33–Ge19": 3.26, "Si40–Ge19": 3.76, "Ge22–Ge19": 3.79}, "largest_move_of_a_host_atom_angstrom": {"within 5 Å": 0.57, "beyond": 0.18}, "hirshfeld_spins": {"Ge22": 0.24, "Si40": 0.12, "Ge43": 0.06, "Ge9": 0.05}, "hyperfine_couplings_MHz": [{"atom": "Si40", "isotope": "Si-29", "isotropic": -316.3, "principal_values": [-336.1, -310.1, -302.6]}, {"atom": "Ge22", "isotope": "Ge-73", "isotropic": -241.7, "principal_values": [-264.5, -230.6, -230.0]}, {"atom": "Ge43", "isotope": "Ge-73", "isotropic": -42.1, "principal_values": [-47.5, -40.0, -38.9]}, {"atom": "Si30", "isotope": "Si-29", "isotropic": -12.2, "principal_values": [-24.8, -6.5, -5.3]}], "localised_orbitals": [{"eV": 0.43, "spin": "down", "filling": 1.0, "share_on_the_near_atoms": 0.54, "largest_shares": {"Si40": 0.14, "Ge33": 0.07, "Ge19": 0.05, "Si26": 0.04}}, {"eV": 0.68, "spin": "up", "filling": 1.0, "share_on_the_near_atoms": 0.62, "largest_shares": {"Ge19": 0.15, "Ge33": 0.12, "Ge41": 0.06, "Si10": 0.05}}, {"eV": 0.73, "spin": "down", "filling": 1.0, "share_on_the_near_atoms": 0.62, "largest_shares": {"Ge19": 0.19, "Ge33": 0.12, "Ge41": 0.07, "Si10": 0.06}}, {"eV": 0.84, "spin": "up", "filling": 1.0, "share_on_the_near_atoms": 0.59, "largest_shares": {"Ge22": 0.15, "Si40": 0.1, "Ge19": 0.07, "Ge43": 0.05}}, {"eV": 1.4, "spin": "down", "filling": 0.0, "share_on_the_near_atoms": 0.5, "largest_shares": {"Ge22": 0.17, "Si40": 0.08, "Ge43": 0.04, "Si30": 0.04}}], "included_correction_for_periodic_images_eV": 0.26, "near_atoms_angstrom": {"Ge33": [1.08, 1.15, 1.04], "Si40": [-1.3, -1.06, 1.17], "Ge22": [-1.44, 1.22, -0.92], "Ge19": [1.54, -1.09, -1.29], "Ge9": [-0.24, 2.76, -2.47], "Ge43": [-0.07, -2.61, 2.66], "Ge11": [0.16, -2.62, -2.66], "Ge42": [2.72, 0.08, 2.66], "Si32": [-2.75, -2.65, 0.13], "Si26": [2.71, 2.78, 0.08], "Ge14": [-2.86, 0.07, -2.62], "Ge41": [0.07, 2.79, 2.7], "Ge46": [-2.79, -0.01, 2.77], "Si28": [2.88, -2.69, -0.05], "Si30": [-2.79, 2.78, 0.28], "Si10": [2.77, 0.13, -2.98], "Si8": [-1.14, -0.98, -3.85]}}, "change of HSE06's formation energy in a cell of twice the area, eV": 0.15, "higher_forms_without_the_electronic_search": {"r²SCAN": [{"eV_higher": 0.83, "net_spin_moment_mu_B": 1, "new_bonds_angstrom": {"Ge3–Ge19": 2.58}, "broken_bonds_angstrom": {"Ge3–Ge11": 4.02}}]}}, {"charge": "−4", "formation_energy_eV": {"HSE06": 6.28, "HISS": 7.92, "r²SCAN": 5.21}, "in_HSE06": {"net_spin_moment_mu_B": 0, "atoms": [{"atom": "Si40", "bonds_angstrom": {"Si32": 2.396, "Ge46": 2.427, "Ge43": 2.44}, "bond_angles_degrees": [98.9, 99.1, 101.6], "iao_charge": -0.09, "iao_charge_in_the_clean_stack": 0.06}, {"atom": "Ge33", "bonds_angstrom": {"Si26": 2.582, "Ge42": 2.595, "Ge41": 2.617}, "bond_angles_degrees": [88.6, 90.7, 91.6], "iao_charge": -0.08, "iao_charge_in_the_clean_stack": -0.02}, {"atom": "Ge22", "bonds_angstrom": {"Si30": 2.389, "Ge9": 2.483, "Ge14": 2.514}, "bond_angles_degrees": [96.1, 99.1, 103.3], "iao_charge": -0.19, "iao_charge_in_the_clean_stack": -0.03}, {"atom": "Ge19", "bonds_angstrom": {"Si28": 2.411, "Si10": 2.432, "Ge11": 2.484}, "bond_angles_degrees": [101.3, 101.5, 115.0], "iao_charge": -0.25, "iao_charge_in_the_clean_stack": -0.1}], "distances_across_the_defect_angstrom": {"Ge33–Ge22": 2.96, "Si40–Ge33": 3.01, "Ge33–Ge19": 3.03, "Si40–Ge22": 3.22, "Si40–Ge19": 3.69, "Ge22–Ge19": 3.75}, "largest_move_of_a_host_atom_angstrom": {"within 5 Å": 0.82, "beyond": 0.14}, "localised_orbitals": [{"eV": 0.66, "spin": "both", "filling": 1.0, "share_on_the_near_atoms": 0.54, "largest_shares": {"Si40": 0.16, "Si26": 0.07, "Ge33": 0.05, "Ge19": 0.05}}, {"eV": 0.95, "spin": "both", "filling": 1.0, "share_on_the_near_atoms": 0.59, "largest_shares": {"Ge19": 0.12, "Ge33": 0.11, "Ge41": 0.07, "Ge22": 0.06}}, {"eV": 1.11, "spin": "both", "filling": 1.0, "share_on_the_near_atoms": 0.58, "largest_shares": {"Ge22": 0.15, "Ge19": 0.08, "Si40": 0.06, "Si30": 0.05}}], "included_correction_for_periodic_images_eV": 0.43, "near_atoms_angstrom": {"Ge33": [0.95, 0.96, 0.92], "Si40": [-1.19, -1.12, 1.23], "Ge22": [-1.33, 1.26, -0.93], "Ge19": [1.56, -1.1, -1.23], "Ge11": [0.13, -2.58, -2.62], "Ge42": [2.69, 0.05, 2.62], "Si32": [-2.71, -2.64, 0.16], "Ge41": [0.07, 2.71, 2.64], "Si26": [2.65, 2.72, 0.08], "Ge9": [-0.27, 2.83, -2.53], "Ge43": [-0.07, -2.7, 2.72], "Ge14": [-2.86, 0.17, -2.61], "Ge46": [-2.75, -0.05, 2.75], "Si30": [-2.78, 2.79, 0.2], "Si28": [2.9, -2.71, -0.04], "Si10": [2.75, 0.16, -2.94], "Si8": [-1.16, -0.93, -3.83]}}, "change of HSE06's formation energy in a cell of twice the area, eV": 0.17, "higher_forms_without_the_electronic_search": {"r²SCAN": [{"eV_higher": 0.85, "net_spin_moment_mu_B": 0, "new_bonds_angstrom": {"Ge3–Ge19": 2.56}, "broken_bonds_angstrom": {"Ge3–Ge11": 4.03}}]}}], "HSE06's levels beyond that range, without the electronic search, eV": {"+2/+1": -0.5}, "charges_tried_and_not_held": {"r²SCAN": {"+4": "a hole lay in the stack's own filled states, wholly or in part", "+3": "a hole lay in the stack's own filled states, wholly or in part"}}, "agreement_of_the_functionals": {"formation_energies_of_one_sign": "6 of 6"}, "run_times": ["r²SCAN relaxation in our DFT code (212 atoms): 55 s on 16 vCPUs (AMD EPYC).", "search of the defect's forms with the learned potential PET-MAD, 2 runs (211 atoms): 167 to 293 s each on 16 vCPUs (AMD EPYC).", "r²SCAN single point with a search for lower states in our DFT code (212 atoms): 140 s on 16 vCPUs (AMD EPYC).", "r²SCAN rough single points on the proposed forms in our DFT code, 6 runs (211 atoms): 36 to 166 s each on 16 vCPUs (AMD EPYC, AMD EPYC 9755, Intel Xeon, Intel Xeon 6975P-C).", "r²SCAN relaxation in our DFT code, 67 runs (211 atoms): 11 to 45 s each on one H100.", "relaxations with a learned potential, and not DFT, 13 runs (211 atoms): 4 to 18 s each on one shared H100.", "r²SCAN single point with a search for lower states in our DFT code, 14 runs (211 atoms): 12 to 33 s each on one H100.", "HSE06 relaxation in our DFT code (212 atoms): 328 s on 16 vCPUs (AMD EPYC).", "HSE06 single point with a search for lower states in our DFT code (212 atoms): 38 s on one H200.", "HSE06 relaxation in our DFT code, 27 runs (211 to 423 atoms): 17 to 173 s each on one H100.", "HSE06 single point with a search for lower states in our DFT code, 21 runs (211 atoms): 37 to 174 s each on one H100.", "HISS single point with a search for lower states in our DFT code, 7 runs (211 to 212 atoms): 52 to 71 s each on one H100.", "TASK single point with a search for lower states in our DFT code, 6 runs (211 atoms): 12 to 21 s each on one H100.", "TASK single point with a search for lower states in our DFT code (212 atoms): 139 s on 16 vCPUs (AMD EPYC).", "HSE06 relaxation in our DFT code (424 atoms): 44 s on one H200."]}